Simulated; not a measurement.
{"formula": "Pr2Co2I", "space_group": "P6_3/mmc", "property": "magnetic ground state among collinear orders", "method": {"name": "r²SCAN+rVV10", "program": "our DFT code", "known_error": "On metals of V to Ni other than oxides and halides in our tests, it told rightly whether a magnet has a net moment or is an antiferromagnet in 82 of 96, made strong magnets' net moments 14% too large on average, and gave moments to 13 of 22 that have no magnetic order. Its competing phases and elements may have used one too. Put on one zero, their energies agreed within 0.13 meV per atom in nine of ten, but about one magnetic run in fifty ended in another state."}, "notes": ["The moments are spins alone, and a site's is that within a sphere whose radius is about 0.4 of its atom's shortest bond.", "The values with spin–orbit coupling rest on a further run, with no atom moved and the spins started along c. All the others leave it out. That run, and the one without it on the same k-points, are VASP's in r²SCAN, since our DFT code can't add it with our PAW files that hold 4f electrons in the core. VASP's hold them there too.", "Moments that are too large can reverse the polarisation's sign, as they do in iron.", "Pr is calculated as trivalent, with its 4f electrons held in the core, so their moment and levels are left out. Its PAW file is pslibrary's, regenerated with an added f projector that was set by agreement with VASP.", "In our tests, without rVV10, r²SCAN made most magnetic metals' net moments too large, a few by over half. A weak moment can be several times too large, and even a large one may not be real.", "The ground state's values with spin–orbit coupling are our DFT code's without it, plus the changes that VASP finds in r²SCAN, since our DFT code can't add it with our PAW files that hold 4f electrons in the core."], "caution": "Some of these results are doubtful; see the notes after them.", "values": {"magnetic_order_without_4f_moments": "ferromagnetic", "kind_of_order_is_decided_in_this_method": false, "net_moment_without_4f_moments_μB_per_formula_unit": 2.58, "magnetisation_without_4f_moments_T": 0.24, "site_moments_without_4f_moments_μB": {"Pr": -0.11, "Co": 1.71}, "spin_polarisation_at_fermi_level_percent_without_4f_moments": -40, "with_spin_orbit": {"sizes_of_spin_moments_without_4f_moments_μB": {"Co": 1.7}, "net_spin_moment_without_4f_moments_μB_per_formula_unit": 2.56}, "without_it_on_the_same_k_points": {"sizes_of_spin_moments_without_4f_moments_μB": {"Co": 1.71}, "net_spin_moment_without_4f_moments_μB_per_formula_unit": 2.57}, "list_of_orders": [{"order": "parallel spins", "energy_meV_per_magnetic_atom": 0}, {"order": "spins opposed in none of the Co–Co pairs at 2.34 Å and all at 8.74 Å", "energy_meV_per_magnetic_atom": 3.1}, {"order": "spins opposed in 1/3 of the Co–Co pairs at 2.34 Å and all at 8.74 Å", "energy_meV_per_magnetic_atom": 105}, {"order": "spins opposed in 1/3 of the Co–Co pairs at 2.34 Å and none at 8.74 Å", "energy_meV_per_magnetic_atom": 105}]}, "structure": {"cell": {"a": 4.057, "c": 17.661}, "sites": [["Pr", "4e", 0, 0, 0.1072], ["Co", "4f", "1/3", "2/3", 0.5025], ["I", "2c", "1/3", "2/3", 0.25]], "relaxed_in": "r²SCAN+rVV10", "starting_structure": "a calculated one from the Materials Project"}, "ground_state": {"method": "r²SCAN+rVV10", "program": "our DFT code", "energy_above_hull_meV_per_atom": 0}, "notes_on_the_results": {"notes": ["By their coarse meshes of k-points, the list's energies can be several meV off.", "The polarisation is averaged over about 0.1 eV, and is negative since it favours the minority spin.", "The magnetic order is undecided, since the lowest states are too close to rank with confidence. The values are for one of them.", "This is the lowest state found from 12 collinear starts. The list's distances and energies, per Co, are from rougher runs with fewer k-points, on the structure relaxed from parallel spins. The list leaves out further states, from +115 up."]}}